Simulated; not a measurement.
{"formula": "BaAl2O4", "space_group": "P6_322", "property": "surface energy and band edges", "of": {"face": "(0 0 0 1)", "terminations": ["Al, with 3 O at 0.48 Å beneath it as cut", "BaO, with Al at 1.74 Å beneath it as cut"]}, "method": {"name": "r²SCAN on a slab, with HSE06 for the band edges that are marked so", "program": "dft", "known_error": "In our tests on ten faces, ionisation energies were on average 0.4 eV off in HSE06 and 0.8 in r²SCAN, and up to 1.1 and 1.7 too low (MgO), and seven faces' affinities 0.3 and 0.4 eV off on average, and up to 0.9 and 1.2; the surface energy is untested."}, "notes": ["The band edges are the crystal's own, and leave out the face's states in the gap, which either side may hold.", "The cut breaks 12.8 Ba–O (2.89 Å) and 4.3 Al–O (1.74 Å) bonds per nm², for the two new faces together.", "The slab's two sides differ, so its energy and stress are their means, and any pair of numbers is in the order of the terminations.", "The slab is bare and stoichiometric. A learned potential (PET-OMat) chose its cut and starting positions, from which r²SCAN relaxed it, with its middle held. A reconstruction may have been missed.", "The remaining notes are on the crystal's structure and ground state.", "The gap in r²SCAN is typically 20 to 30% too narrow, by our tests."], "values": {"mean_surface_energy_J_per_m2": 1.25, "ionisation_energy_eV": [6.34, 5.37], "electron_affinity_eV": [1.79, 0.83], "ionisation_energy_hse06_eV": [7.08, 6.11], "electron_affinity_hse06_eV": [1.48, 0.5], "filled_surface_states_above_valence_top_eV": 0.78, "empty_surface_states_below_conduction_bottom_eV": 0.15, "mean_tensile_surface_stress_averaged_over_directions_N_per_m": 0.3, "outer_atoms_move_out_from_slab_middle_A": [{"Al": -0.32}, {"Ba": -0.19, "O": 0.08}]}, "structure": {"cell": {"a": 5.203, "c": 8.894}, "sites": [["Ba", "2b", 0, 0, 0.25], ["Al", "4f", "1/3", "2/3", 0.0541], ["O", "2c", "1/3", "2/3", 0.25], ["O", "6g", 0.6463, 0, 0]], "relaxed_in": "r²SCAN", "starting_structure": "a calculated one from the Materials Project", "slab": {"atoms": 42, "thickness_A": 26.7, "surface_cell": {"a": 5.2, "b": 5.2, "gamma": 120.0}}}, "ground_state": {"method": "r²SCAN", "program": "dft", "energy_above_hull_meV_per_atom": 0, "magnetic_order": "none"}, "run_times": {"this_property": ["The learned potential PET-OMat, screening and relaxations of candidate slabs, 3 runs (at most 128 atoms): from 2.0 min (1 face) to 13 min (14 faces) on 16 vCPUs, summing to 18 min.", "r²SCAN single point, 15 runs: from 9 s (42 atoms, 16 k-points, cell with vacuum) to 9.0 min (140 atoms, 4 k-points, cell with vacuum) on 16 vCPUs, summing to 33 min.", "r²SCAN single point, 8 runs: from 7 s (14 atoms, 48 k-points) to 40 s (42 atoms, 6 k-points, cell with vacuum) on 4 vCPUs, summing to 2.5 min.", "r²SCAN single point (140 atoms, 36 k-points, cell with vacuum): 8.2 min on 32 vCPUs (AMD EPYC).", "r²SCAN relaxation in a fixed cell, 8 runs (cell with vacuum): from 25 s (28 atoms, 16 k-points, 5 steps) to 27 min (140 atoms, 4 k-points, 21 steps) on 16 vCPUs (AMD EPYC), summing to 64 min.", "r²SCAN single point with band energies, 4 runs (cell with vacuum): from 19 s (42 atoms, 16 k-points, bands at 14 k-points) to 19 min (140 atoms, 4 k-points, bands at 14 k-points) on 16 vCPUs, summing to 35 min.", "r²SCAN single point with band energies (14 atoms, 48 k-points, bands at 1 k-point): 7 s on 4 vCPUs (Intel Xeon).", "HSE06 single point with band energies (14 atoms, 48 k-points, bands at 3 k-points): 83 s on 16 vCPUs (Intel Xeon).", "HSE06 single point, 2 runs (cell with vacuum): 3.0 min (28 atoms, 9 k-points) and 9.3 min (42 atoms, 6 k-points) on 16 vCPUs.", "HSE06 single point (84 atoms, 3 k-points, cell with vacuum): 9.0 min on 32 vCPUs (AMD EPYC).", "Together these used 53 vCPU-hours.", "These runs were for 5 cuts of its faces together."]}}